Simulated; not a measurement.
{"formula": "Ag3NbSe4", "space_group": "P-43m", "property": "second-order optical susceptibility", "method": {"name": "r²SCAN perturbation theory to third order, for the electrons at low frequency with the ions held, on the structure from r²SCAN+rVV10", "program": "The DFT code, with our own scripts for the figures over directions", "known_error": "In our tests on 17 crystals with gaps over 1.5 eV in r²SCAN, a main entry was typically 15% from the one measured with infrared light and at worst 3 times it, in NaNO₂, and small entries were far rougher."}, "notes": ["The response has local fields but no excitons, and keeps r²SCAN's own gap, which is about 1.6 eV on its k-mesh, though a mesh can miss the band edges.", "d is half of χ⁽²⁾, in Voigt's notation with x, y and z along a, b and c. Symmetry, and Kleinman's at low frequency, gives the entries that aren't listed, and all change sign in the inverted crystal.", "A powder's d is Kurtz and Perry's root mean square over orientations, which ignores phase matching. The largest d is a size, without its sign.", "Miller's ratio is the powder's d over the cube of the mean linear susceptibility.", "A direction in square brackets is a lattice vector's.", "The remaining notes are on the crystal's structure and ground state.", "r²SCAN+rVV10 puts Cu's and Ag's filled d levels too high, so such a compound's gap is typically 0.6 to 1.1 eV too narrow, and can close."], "structure": {"cell": {"a": 6.126}, "sites": [["Ag", "3c", 0, 0.5, 0.5], ["Nb", "1b", 0.5, 0.5, 0.5], ["Se", "4e", 0.2658, 0.2658, 0.2658]], "relaxed_in": "r²SCAN+rVV10", "starting_structure": "a calculated one, made by putting other elements into a structure from the Materials Project or the Crystallography Open Database and relaxing it with the learned potential PET-OMat"}, "values": {"powder_d_pm_per_V": 3.36, "largest_d_with_pump_and_harmonic_polarised_alike_pm_per_V": 4.59, "light_polarised_for_that_d": "along [111]", "d_pm_per_V": {"d14": -3.98}, "refractive_index": 2.347, "miller_ratio_pm_per_V": 0.037}, "ground_state": {"method": "r²SCAN+rVV10", "program": "dft", "energy_above_hull_meV_per_atom": 23, "magnetic_order": "none"}, "run_times": {"this_property": ["r²SCAN DFPT Raman tensors and χ⁽²⁾ with their ground state (8 atoms, 4×4×4 k-mesh, further k-points of its own for the field's response): 1.9 min on 16 vCPUs (Intel Xeon)."]}}